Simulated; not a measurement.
{"formula": "NiAuSn", "space_group": "F-43m", "property": "Bader charges", "method": {"name": "r²SCAN, with Bader's analysis of the density", "program": "our DFT code", "known_error": "In our tests on over 100 crystals, our DFT code's and VASP's mean charges of an element differed by 0.01 e in the median, and by about 0.3 e at most, in perchlorates, where our DFT code's match a calculation with all the electrons."}, "notes": ["A Bader charge is not an oxidation state: in a salt it's usually smaller, and in an alloy it also counts how the atoms share the space.", "Our own script averages the atoms' charges, and gives any maximum of the density on a bond between two like atoms of a non-metal or metalloid to those atoms.", "Electrons between the atoms, as in an electride, count as an atom's unless the density has a maximum there.", "The values leave out spin–orbit coupling."], "structure": {"cell": {"a": 6.007}, "sites": [["Ni", "4a", 0, 0, 0], ["Au", "4c", 0.25, 0.25, 0.25], ["Sn", "4d", 0.75, 0.75, 0.75]], "relaxed_in": "r²SCAN", "starting_structure": "a calculated one from the Open Quantum Materials Database"}, "values": {"mean_charges_e": {"Ni": -0.1, "Au": -0.58, "Sn": 0.68}, "mean_basin_volumes_Å3": {"Ni": 12.5, "Au": 22.5, "Sn": 19.2}}, "ground_state": {"method": "r²SCAN", "program": "our DFT code", "energy_above_hull_meV_per_atom": 66, "magnetic_order": "none"}, "notes_on_the_results": {"notes": ["The remaining notes are on the crystal's structure and ground state.", "Another structure of this formula, one from Alexandria in space group Pnma, lies 59 meV per atom below the crystal."]}, "run_times": {"this_property": ["Our DFT code, r²SCAN single point with Bader charges (3 atoms, 16×16×16 k-mesh): 25 s on 4 vCPUs (Intel Xeon)."]}}